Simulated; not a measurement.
{"material": "amorphous SiO₂/largely crystalline HfO₂ with an oxide layer of 75% C and 25% Al", "family": "dipole layers between amorphous silica and largely crystalline hafnia", "design": {"dopant": "C", "codopant": "Al", "share": 25}, "added_cations_1e14_per_cm2": {"Al": 1.81, "C": 5.44}, "method": "Learned potentials made this structure. NEP89 quenched the two films, and PET-MAD relaxed them, and then, with every mass set to 25 u, melted the middle of the stack at 5000 K, held it at 3200 K for 4.5 ps, cooled it to 1400 K in 9 ps and then to 100 K, and relaxed it. r²SCAN at 500 eV (PAW, Γ point, dipole correction) then relaxed it for up to 12 steps, towards 0.12 eV/Å. Atoms tagged 0 stayed where the potentials put them, and those tagged 2 moved as one body. The undoped stacks' and crystalline oxides' values were calculated beforehand in the DFT code, with the same PAW files. A threshold shift is the vacuum step of a blank, which is the same stack with a layer of HfO₂, less this stack's. In trials with C alone, no chain of bonds joined the silica to the hafnia in 12 of 16 cells. The shift of such a cell is that of two separate faces with the oxide between them, and not of a bonded gate stack. About half of the carbon was free CO₂.", "check_against_measurements": "This method missed its check: for six elements, differences between mean shifts were 0.32 V off, where 0.25 was allowed and predicting no change gives 0.44. That supports a large change's direction, and not its size. The other quantities are unchecked. Measured with Al alone, in other stacks: +40 mV for each 10¹⁴/cm² (Suarez-Segovia et al., IEEE Electron Device Letters), and +0.12 V for 0.56 nm of its oxide (Zheng et al., IEEE Transactions on Electron Devices, 2022). No measured shift was compared for C.", "limits": "There is no silicon channel, gate metal or fixed charge, and the layer was put at the interface by hand. The potentials have no explicit long-range electrostatics. PET-MAD's energies favour large dipoles more than r²SCAN's do, so it probably exaggerates differences between layers. The slab's free faces can set its gap. The melt's height is fixed by an assumed volume for each oxide, which the added thickness mostly repeats.", "note": "This is one small glass. Its step scatters from glass to glass by 0.6 to 1.2 V, depending on the layer, so only the mean of many is a prediction. A state's shares are as the DFT code divides it among the atoms, and another division would give other shares.", "zero_of_the_shifts": "The blank only adds HfO₂ to HfO₂, which should shift nothing, yet its vacuum step lies 0.26 ± 0.05 V from that of the stack with no layer, for an unknown cause. So the zero of these shifts is unsure by about that much, and those from the blank were mostly more negative than the measured ones.", "threshold_shift_of_all_cells_V": {"mean": -0.354, "standard_error": 0.119, "cells": 121, "mean_from_the_stack_with_no_layer": -0.088}, "r2SCAN": {"vacuum_step_hafnia_less_silica_eV": -3.493, "slab_gap_eV": 2.422, "highest_filled_state_shares": {"Si": 0.03, "O": 0.95, "Hf": 0.0, "C": 0.0, "Al": 0.01}, "lowest_empty_state_shares": {"Si": 0.0, "O": 0.39, "Hf": 0.61, "C": 0.0, "Al": 0.0}, "threshold_shift_V": 1.58, "largest_force_left_eV_per_angstrom": 0.216, "dopants": {"Al": {"effective_coordination_number": 4.4, "oxygen_bond_angstrom": 1.813, "share_of_its_oxygens_on_Si": 0.33, "share_of_its_oxygens_on_Hf": 0.56}, "C": {"effective_coordination_number": 2.48, "oxygen_bond_angstrom": 1.218, "share_of_its_oxygens_on_Si": 0.0, "share_of_its_oxygens_on_Hf": 0.53}}, "Si_O_Si_bridges": 46, "oxygens_on_one_Si": 4, "O_O_bonds": 0}, "structure_from_the_learned_potentials": {"cell_angstrom": [10.5, 10.5, 30.0], "elements": "Si Si O O O O Si Si O Si Si Si O O Si O O O O O Si Si Si O Si Si O O Si Si O Si O O O O O Si Si O O O O O O O O O O O Si O Si O O O Si O O O Si O O O O O O O O Si Si O O O O O O O O Hf Hf O Hf Hf O O Hf O O Hf Hf O O O Hf O O O O O O O Hf O O Hf Hf Hf Hf O O Hf Hf O O O Hf Hf O O O O O O Hf O O Hf Hf O O O O Hf O O Hf O O O Hf O Hf O O O O C C O C O O C O O Al Al C O C O O O O O O", "tags": "01010001011101111101010101100000111011110001101110110101101000011001101012222211222222211221121212121111111222211221222111212212121221111122111111111111111111111111111", "positions_angstrom": [[0.085, 1.847, 6.345], [1.019, 8.164, 9.372], [5.733, 1.923, 9.007], [1.684, 3.03, 11.621], [9.48, 2.924, 5.714], [9.494, 8.159, 6.285], [8.336, 3.964, 6.34], [0.751, 9.426, 12.04], [6.788, 7.422, 6.055], [3.243, 2.756, 11.349], [6.915, 1.69, 10.093], [3.517, 10.441, 12.44], [6.843, 3.628, 5.766], [3.144, 6.757, 12.081], [4.439, 7.58, 11.458], [4.349, 3.406, 12.358], [5.853, 7.081, 12.095], [9.729, 10.101, 12.077], [8.656, 5.58, 6.236], [8.455, 6.462, 13.147], [0.212, 9.227, 6.636], [0.389, 4.013, 11.315], [4.4, 2.756, 8.612], [9.817, 3.985, 12.494], [8.275, 7.118, 6.717], [8.582, 7.287, 9.899], [1.364, 9.23, 10.544], [4.267, 8.167, 5.273], [3.259, 9.254, 6.024], [3.869, 7.798, 8.392], [1.657, 8.867, 5.912], [5.261, 3.991, 6.027], [6.424, 2.113, 13.456], [7.843, 6.048, 10.655], [8.962, 4.582, 15.085], [4.216, 2.88, 5.402], [4.145, 9.12, 11.806], [6.182, 0.566, 13.885], [7.203, 6.12, 12.191], [3.596, 3.32, 9.865], [1.594, 2.156, 5.796], [10.28, 0.24, 6.149], [2.362, 7.375, 8.82], [4.645, 7.648, 9.82], [1.93, 10.247, 12.854], [8.092, 7.309, 8.337], [8.371, 1.606, 9.406], [3.542, 1.156, 11.367], [6.695, 2.968, 11.038], [3.715, 9.208, 7.594], [5.984, 3.308, 12.45], [8.12, 8.566, 10.811], [5.203, 6.975, 5.952], [6.577, 4.745, 12.817], [8.313, 3.641, 7.921], [7.291, 10.016, 13.233], [8.091, 9.874, 11.781], [0.012, 2.103, 7.946], [10.219, 7.262, 9.775], [4.516, 6.73, 7.392], [3.172, 1.799, 6.073], [5.078, 5.465, 5.327], [3.427, 1.845, 7.684], [1.067, 5.51, 11.202], [10.12, 3.594, 9.937], [3.462, 0.288, 5.516], [4.916, 3.97, 7.639], [4.58, 0.261, 13.647], [7.025, 0.335, 10.961], [9.313, 2.744, 8.814], [1.544, 6.476, 12.441], [0.502, 9.185, 8.254], [0.387, 5.855, 21.086], [4.364, 4.258, 22.914], [1.887, 2.503, 24.672], [4.696, 6.008, 24.725], [9.946, 2.5, 24.726], [1.887, 6.005, 24.672], [6.943, 7.606, 18.556], [7.611, 2.67, 18.497], [3.253, 9.505, 23.198], [7.136, 9.506, 24.67], [5.841, 7.754, 24.3], [0.59, 4.25, 24.301], [4.364, 0.756, 22.915], [1.836, 7.755, 22.713], [0.589, 7.751, 24.3], [3.198, 9.426, 21.147], [0.628, 9.951, 20.56], [0.592, 0.751, 24.301], [8.504, 9.504, 23.198], [8.129, 3.31, 16.661], [5.104, 4.709, 19.289], [9.616, 0.752, 22.914], [5.589, 0.424, 17.241], [7.086, 7.751, 22.713], [4.401, 0.804, 19.599], [1.887, 9.503, 24.672], [5.745, 9.108, 20.567], [7.138, 6.006, 24.673], [7.993, 4.488, 19.276], [0.948, 5.778, 13.777], [6.511, 4.726, 20.685], [4.696, 7.555, 18.432], [6.078, 2.652, 20.398], [4.376, 2.955, 19.176], [1.749, 4.411, 20.602], [3.253, 6.007, 23.199], [5.839, 0.754, 24.301], [4.695, 9.504, 24.725], [7.134, 2.503, 24.67], [4.043, 7.64, 20.366], [0.721, 7.874, 20.673], [9.947, 6.002, 24.723], [1.836, 4.254, 22.715], [8.197, 5.969, 21.156], [8.503, 2.501, 23.2], [8.504, 6.002, 23.198], [4.693, 2.507, 24.727], [8.296, 9.737, 21.018], [3.182, 2.605, 21.062], [10.338, 3.55, 16.474], [9.614, 4.25, 22.915], [7.067, 0.598, 18.823], [3.253, 2.506, 23.198], [7.086, 0.753, 22.714], [8.432, 2.209, 21.062], [5.838, 4.255, 24.302], [9.649, 0.861, 20.36], [7.084, 4.256, 22.716], [0.154, 4.442, 19.131], [1.836, 0.756, 22.714], [9.614, 7.753, 22.911], [7.445, 7.854, 20.516], [9.474, 7.429, 19.672], [3.147, 5.856, 21.096], [6.27, 0.533, 20.666], [0.784, 2.116, 20.332], [4.365, 7.756, 22.912], [9.946, 9.502, 24.725], [2.416, 0.685, 20.491], [2.176, 7.636, 19.502], [0.711, 2.768, 18.126], [5.681, 2.433, 17.673], [5.857, 8.924, 17.184], [6.814, 6.346, 15.998], [2.497, 3.62, 18.775], [5.834, 8.003, 18.057], [9.725, 9.824, 16.342], [10.192, 0.291, 15.903], [9.157, 3.822, 16.056], [3.647, 7.42, 15.215], [3.566, 0.375, 16.881], [6.027, 5.509, 15.856], [2.046, 1.976, 16.557], [0.742, 7.908, 12.577], [9.726, 5.313, 13.625], [9.481, 5.575, 19.892], [2.538, 1.035, 17.216], [5.232, 4.674, 15.749], [2.672, 7.964, 15.519], [1.928, 0.795, 18.375], [6.374, 0.524, 15.507], [1.707, 8.529, 15.824], [9.248, 8.883, 16.822], [5.779, 6.587, 20.847], [9.454, 1.687, 18.509]]}, "structure_after_r2SCAN": {"cell_angstrom": [10.5, 10.5, 30.0], "elements": "Si Si O O O O Si Si O Si Si Si O O Si O O O O O Si Si Si O Si Si O O Si Si O Si O O O O O Si Si O O O O O O O O O O O Si O Si O O O Si O O O Si O O O O O O O O Si Si O O O O O O O O Hf Hf O Hf Hf O O Hf O O Hf Hf O O O Hf O O O O O O O Hf O O Hf Hf Hf Hf O O Hf Hf O O O Hf Hf O O O O O O Hf O O Hf Hf O O O O Hf O O Hf O O O Hf O Hf O O O O C C O C O O C O O Al Al C O C O O O O O O", "tags": "01010001011101111101010101100000111011110001101110110101101000011001101012222211222222211221121212121111111222211221222111212212121221111122111111111111111111111111111", "positions_angstrom": [[0.085, 1.847, 6.345], [1.024, 8.16, 9.355], [5.733, 1.923, 9.007], [1.712, 3.013, 11.647], [9.48, 2.924, 5.714], [9.494, 8.159, 6.285], [8.336, 3.964, 6.34], [0.766, 9.41, 12.018], [6.788, 7.422, 6.055], [3.265, 2.721, 11.352], [6.922, 1.663, 10.067], [3.522, 10.405, 12.425], [6.843, 3.628, 5.766], [3.164, 6.719, 12.071], [4.455, 7.545, 11.445], [4.386, 3.333, 12.374], [5.862, 7.026, 12.089], [9.742, 10.076, 12.038], [8.656, 5.58, 6.236], [8.457, 6.446, 13.168], [0.212, 9.227, 6.636], [0.404, 3.977, 11.333], [4.4, 2.756, 8.612], [9.862, 3.96, 12.548], [8.275, 7.118, 6.717], [8.598, 7.255, 9.885], [1.389, 9.22, 10.534], [4.267, 8.167, 5.273], [3.259, 9.254, 6.024], [3.869, 7.798, 8.392], [1.657, 8.867, 5.912], [5.261, 3.991, 6.027], [6.459, 2.068, 13.508], [7.884, 6.013, 10.674], [9.08, 4.632, 15.13], [4.216, 2.88, 5.402], [4.157, 9.076, 11.826], [6.2, 0.498, 13.837], [7.219, 6.08, 12.196], [3.617, 3.313, 9.886], [1.594, 2.156, 5.796], [10.28, 0.24, 6.149], [2.362, 7.375, 8.82], [4.652, 7.639, 9.818], [1.942, 10.216, 12.86], [8.092, 7.309, 8.337], [8.379, 1.59, 9.392], [3.544, 1.117, 11.355], [6.731, 2.906, 11.066], [3.715, 9.208, 7.594], [6.019, 3.252, 12.464], [8.121, 8.53, 10.794], [5.203, 6.975, 5.952], [6.607, 4.694, 12.836], [8.313, 3.641, 7.921], [7.311, 9.966, 13.189], [8.11, 9.846, 11.732], [0.012, 2.103, 7.946], [10.234, 7.247, 9.778], [4.516, 6.73, 7.392], [3.172, 1.799, 6.073], [5.078, 5.465, 5.327], [3.427, 1.845, 7.684], [1.059, 5.484, 11.225], [10.11, 3.561, 9.976], [3.462, 0.288, 5.516], [4.916, 3.97, 7.639], [4.596, 0.237, 13.626], [7.032, 0.302, 10.93], [9.313, 2.744, 8.814], [1.569, 6.464, 12.435], [0.502, 9.185, 8.254], [0.378, 5.407, 20.911], [4.36, 3.785, 22.711], [1.884, 2.03, 24.469], [4.693, 5.535, 24.522], [9.943, 2.027, 24.523], [1.884, 5.532, 24.469], [6.936, 7.137, 18.338], [7.64, 2.293, 18.075], [3.25, 9.032, 22.996], [7.133, 9.033, 24.467], [5.838, 7.281, 24.097], [0.586, 3.777, 24.098], [4.36, 0.283, 22.712], [1.833, 7.282, 22.51], [0.586, 7.278, 24.097], [3.179, 8.97, 20.94], [0.592, 9.496, 20.308], [0.589, 0.278, 24.098], [8.501, 9.031, 22.995], [8.191, 3.036, 16.34], [5.185, 4.228, 19.024], [9.613, 0.279, 22.711], [5.56, -0.021, 17.124], [7.083, 7.278, 22.51], [4.405, 0.342, 19.343], [1.884, 9.03, 24.469], [5.758, 8.673, 20.351], [7.134, 5.533, 24.47], [8.01, 3.975, 19.077], [0.981, 5.798, 13.796], [6.512, 4.236, 20.474], [4.69, 7.124, 18.246], [5.892, 2.209, 20.442], [4.374, 2.503, 19.028], [1.736, 3.961, 20.404], [3.249, 5.534, 22.996], [5.836, 0.281, 24.098], [4.692, 9.031, 24.522], [7.131, 2.03, 24.467], [4.058, 7.185, 20.168], [0.71, 7.424, 20.469], [9.944, 5.529, 24.52], [1.833, 3.781, 22.512], [8.197, 5.491, 20.946], [8.5, 2.028, 22.997], [8.5, 5.529, 22.995], [4.69, 2.034, 24.524], [8.301, 9.261, 20.817], [3.112, 2.122, 20.865], [10.401, 3.258, 16.266], [9.61, 3.777, 22.712], [7.12, 0.242, 18.66], [3.25, 2.033, 22.995], [7.083, 0.28, 22.511], [8.385, 1.672, 20.846], [5.835, 3.782, 24.099], [9.585, 0.39, 20.018], [7.08, 3.782, 22.513], [0.155, 3.996, 18.948], [1.833, 0.283, 22.511], [9.611, 7.28, 22.708], [7.435, 7.395, 20.295], [9.468, 6.964, 19.464], [3.165, 5.367, 20.896], [6.289, 0.139, 20.484], [0.723, 1.622, 20.085], [4.362, 7.283, 22.709], [9.943, 9.028, 24.522], [2.372, 0.214, 20.258], [2.172, 7.144, 19.327], [0.738, 2.354, 17.877], [5.674, 2.012, 17.522], [5.851, 8.484, 16.987], [6.015, 5.712, 15.89], [2.504, 3.177, 18.598], [5.829, 7.553, 17.848], [9.341, 9.765, 15.833], [9.829, 0.132, 15.236], [9.25, 3.664, 15.882], [3.263, 7.403, 15.211], [3.555, -0.056, 16.672], [5.231, 4.885, 15.672], [2.002, 1.505, 16.298], [0.76, 7.894, 12.563], [9.767, 5.338, 13.602], [9.488, 5.122, 19.695], [2.513, 0.59, 16.982], [4.449, 4.052, 15.475], [2.286, 7.86, 15.635], [1.907, 0.371, 18.155], [6.401, 0.295, 15.464], [1.329, 8.345, 16.087], [8.86, 8.922, 16.474], [5.778, 6.111, 20.649], [9.462, 1.304, 18.181]]}, "run_times": ["melt and quench of 2 cells with the learned potential PET-MAD, 64 runs (167 atoms): 2,160 to 5,905 s each on 4 vCPUs (AMD EPYC, Intel Xeon).", "r²SCAN relaxation, 125 runs (167 atoms): 148 to 845 s each on 16 vCPUs (AMD EPYC, Intel Xeon).", "HSE06 single point, 4 runs (167 atoms): 375 to 515 s each on 16 vCPUs (AMD EPYC)."]}